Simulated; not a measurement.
{"formula": "Pt5In2S6", "space_group": "P2_1/c", "property": "refractive index and optical absorption", "method": {"name": "r²SCAN by independent particles, moved to HSE06's gap, without excitons, local fields, phonons or spin–orbit coupling", "program": "dft", "known_error": "In our tests on 54 crystals with direct gaps over 1.2 eV, it missed the refractive index measured below the gap by 3% on average, while Abbe numbers were about a quarter too high, and absorption near the edge was often only half the measured."}, "notes": ["If p, d or f levels of Pt form a band edge, spin–orbit coupling mixes them, which can brighten a weak or forbidden transition, though not one that parity forbids, and can shrink the spread between polarisations.", "The onsets share the error of HSE06's gap. In our tests on nine compounds of Pd, Pt or Ir without moments, none an oxide, fluoride or chloride, HSE06 missed the measured gap by 0.3 eV on average, either way.", "Coordinates of k are in the reciprocal axes of the conventional cell."], "caution": "The crystal's structure or ground state is in some doubt; see the notes after the results.", "values": {"refractive_index_at_long_wavelengths": 4.05, "electronic_permittivity": 16.4, "refractive_index_at_589_nm": 3.93, "refractive_index_at_589_nm_by_polarisation": {"along b": 3.68, "nearly perpendicular to the ab plane": 3.84, "at 6° from a": 4.25}, "birefringence_at_long_wavelengths": 0.287, "birefringence_at_589_nm": 0.573, "abbe_number": null, "onset_of_direct_absorption_at_1_per_μm_eV": 0.79, "onset_above_band_gap_eV": 0.2, "onset_of_direct_absorption_at_10_per_μm_eV": 1.25, "direct_absorption_at_589_nm_per_μm": 36, "efficiency_of_an_ideal_solar_cell_0.5_μm_thick_by_direct_absorption_percent": 16.0}, "structure": {"cell": {"a": 6.904, "b": 6.987, "c": 12.383, "beta": 115.91}, "sites": [["Pt", "2a", 0, 0, 0], ["Pt", "4e", -0.0012, 0.0852, 0.2676], ["Pt", "4e", 0.5005, 0.1759, 0.7416], ["In", "4e", 0.3211, 0.6791, 0.9402], ["S", "4e", 0.1642, 0.1466, 0.8881], ["S", "4e", 0.2552, 0.0766, 0.1896], ["S", "4e", 0.2556, 0.5733, 0.1578]], "relaxed_in": "r²SCAN", "starting_structure": "a guess, made by putting other elements into another crystal's structure, and relaxing or resizing it with learned potentials"}, "ground_state": {"method": "r²SCAN", "program": "dft", "energy_above_hull_meV_per_atom": 93, "magnetic_order": "none"}, "notes_on_the_results": {"notes": ["Every transition is moved up by 0.29 eV, which makes the least direct gap 0.77 eV, as in HSE06. The band gap in HSE06 is 0.59 eV, and without phonons nothing is absorbed between the two.", "The transition across r²SCAN's least direct gap, at a point near k = (0.46, 0, −0.77), is weak: its Kane energy 2|p|²/m is 0.89 eV, as a mean over polarisations. The first transition at that point whose mean Kane energy is 1 eV or more lies 1.08 eV higher.", "Some polarisation reaches 1 per μm at 0.77 eV, and at 1.02 eV all of them do, a spread of 0.25 eV. The first polarisation lies at 36° from a and the last along b, 90° apart.", "Up to 8 eV, the mean ε₂, smoothed by 0.1 eV, has a peak of 14 at 3.1 eV.", "Light of 589 nm lies above the direct gap, so the index there is the real part of a complex one, which we haven't tested and which can change fast with the wavelength. The mean index doesn't rise from 656 nm to 486, where it is 3.99 and 3.84, so it has no Abbe number.", "Sunlight (AM1.5G) offers 62.9 mA/cm² above the band gap of 0.59 eV, of which a film 500 nm thick on a mirror, with no reflection at its front, absorbs 54.9 by direct transitions. With only the radiative loss of a perfect absorber with that gap, a film's efficiency would be 16.0%.", "The remaining notes are on the crystal's structure and ground state.", "In r²SCAN, a gap as narrow as this crystal's is often half the real one, or less."]}, "run_times": {"this_property": ["HSE06 single point with band energies, 3 runs (26 atoms, 36 k-points): from 53 s (bands at 10 k-points) to 2.7 min (bands at 9 k-points) on 32 vCPUs (Intel Xeon), summing to 5.0 min.", "HSE06 single point (26 atoms, 36 k-points): 1.8 min on 32 vCPUs (Intel Xeon).", "r²SCAN single point with independent-particle optics (26 atoms, 60 k-points, 305 bands, k·p interpolation between the k-points): 3.5 min on 16 vCPUs (Intel Xeon).", "r²SCAN single point with independent-particle optics (26 atoms, 60 k-points, 1 k-point for the optics, 82 empty bands): 45 s on 16 vCPUs (Intel Xeon).", "Together these used 4.7 vCPU-hours."]}}